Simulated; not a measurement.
{"formula": "Cu3Mn4S8", "space_group": "Cm", "property": "relaxed structure and formation energy", "method": {"name": "r²SCAN", "program": "dft", "known_error": "On magnetic metals in our tests, it missed measured formation enthalpies by 0.08 eV per atom and volumes by 2% on average. Its competing phases and elements may have used any of our builds. Put on one zero, their energies agreed within 0.13 meV per atom in nine of ten, but about one magnetic run in fifty ended in another state."}, "notes": ["The hull is built from a list of measured and predicted phases of these elements, in the same method. Most of those were relaxed by a learned potential and then loosely by DFT, which in a few left the potential's cell as it was.", "In our tests the cohesive energies of 22 transition metals missed by 0.4 eV per atom on average, and a compound carries its elements' errors in proportion.", "The states at the Fermi level are averaged over about 0.1 eV.", "A label such as Cu1 counts that element's sites, in the structure's order.", "The formation energy is relative to fcc Cu, antiferromagnetic δ-Mn (lower in r²SCAN than its usual form) and orthorhombic S₈.", "Without a U, r²SCAN can turn an insulating sulfide or selenide with moments into a metal, as r²SCAN did GaV₄S₈ in our tests, though most such metals had no gap in HSE06 either.", "r²SCAN can give a metal moments that are too large, or that the real one lacks, and can choose the wrong order."], "caution": "Some of these results are doubtful; see the notes after them.", "structure": {"cell": {"a": 13.148, "b": 6.791, "c": 6.96, "beta": 121.17}, "sites": [["Cu", "2a", 0, 0, 0], ["Cu", "4b", 0.2436, 0.261, 0.4892], ["Mn", "2a", 0.3365, 0, 0.0766], ["Mn", "2a", 0.8046, 0, 0.0466], ["Mn", "4b", 0.0668, 0.2521, 0.5749], ["S", "2a", 0.1091, 0, 0.3778], ["S", "2a", 0.1087, 0, 0.8399], ["S", "2a", 0.5907, 0, 0.8269], ["S", "2a", 0.5928, 0, 0.3586], ["S", "4b", 0.3494, 0.2553, 0.3236], ["S", "4b", 0.3562, 0.257, 0.8681]], "relaxed_in": "r²SCAN", "before_relaxation": {"source": "a guess, made by putting other elements into another crystal's structure, and relaxing or resizing it with learned potentials", "space_group": "R3m", "cell": {"a": 6.989, "c": 18.55}, "sites": [["Cu", "9b", 0.1656, 0.8344, 0], ["Mn", "3a", 0, 0, 0.5261], ["Mn", "9b", 0.1595, 0.8405, 0.8526], ["S", "3a", 0, 0, 0.2734], ["S", "3a", 0, 0, 0.7784], ["S", "9b", 0.1657, 0.8343, 0.1191], ["S", "9b", 0.1685, 0.8315, 0.6003]]}}, "values": {"formation_energy_eV_per_atom": -0.704, "energy_above_hull_meV_per_atom": 42, "cohesive_energy_eV_per_atom": 3.92, "band_gap_eV": 0.0, "states_at_fermi_level_per_eV_per_atom": 0.23, "unenhanced_sommerfeld_coefficient_mJ_per_K2_per_mol_of_atoms": 0.55, "density_g_per_cm3": 4.17, "volume_Å3_per_atom": 17.72, "magnetic_order": "ferromagnetic", "kind_of_order_is_decided_in_this_method": false, "net_moment_μB_per_formula_unit": 15.0, "dimensions_of_bonding": 3, "is_polar": true, "nearest_neighbours_Å": {"Cu–S": 2.22, "Mn–S": 2.33}, "neighbours": {"Cu1 and Cu2": "4 S at 2.22 to 2.35 Å and 1 Mn at 2.68 to 2.75 Å [CuS₄ tetrahedron, angles 91 to 116°]", "Mn1": "6 S (5 at 2.37 to 2.57 and 1 at 2.89 Å) [MnS₆ octahedron, uneven bonds, angles 84 to 95°]", "Mn2 and Mn3": "5 S at 2.33 to 2.46 Å and 1 Cu at 2.68 to 2.75 Å [more S from 3.26 Å]", "S1": "3 Cu (1 at 2.25 and 2 at 2.33 Å) and 2 Mn at 2.43 Å", "S2 and S5": "1 Cu at 2.22 Å and 3 Mn at 2.36 to 2.57 Å", "S3": "3 Mn (2 at 2.33 and 1 at 2.41 Å)", "S4": "2 Cu at 2.35 Å and 3 Mn (2 at 2.40 and 1 at 2.89 Å)", "S6": "2 Cu at 2.26 and 2.31 Å and 2 Mn at 2.37 Å"}, "shortest_distances_of_other_pairs_Å": {"Cu–Cu": 3.25, "Mn–Mn": 3.37}, "lowest_mixture_of_other_formulas": [{"formula": "CuMn2S4", "space_group": "Fd-3m", "share_of_atoms": 0.7, "formation_energy_eV_per_atom": -0.788, "structure_is_by_analogy": true}, {"formula": "Cu3S2", "space_group": "P-42_1m", "share_of_atoms": 0.167, "formation_energy_eV_per_atom": -0.267, "structure_is_by_analogy": true}, {"formula": "MnS", "space_group": "F-43m", "share_of_atoms": 0.133, "formation_energy_eV_per_atom": -1.12, "structure_is_from": "the Materials Project"}], "energy_above_that_mixture_meV_per_atom": 42}, "notes_on_the_results": {"notes": ["DFT reaches this structure both by itself and after a learned potential has taken the relaxation's first steps. No distortion of lower symmetry was looked for, except any that an order of spins or orbitals brings, so the crystal may be unstable against one.", "The crystal's relaxation began in space group R3m with 15 atoms in the primitive cell, and didn't keep that symmetry.", "Through its 4 S, Cu1 shares an edge with 1 Mn, and corners with 4 Cu (Cu–S–Cu 108 to 111°) and 7 Mn. Through its 4 S, Cu2 shares an edge with 1 Mn, and corners with 4 Cu (Cu–S–Cu 87 to 111°) and 8 Mn. Through its 6 S, Mn1 shares edges with 4 Mn, and corners with 9 Cu and 2 Mn (Mn–S–Mn 103°). Through its 5 S, Mn2 shares edges with 1 Cu and 2 Mn, and corners with 4 Cu and 4 Mn (Mn–S–Mn 98 to 107°). Through its 5 S, Mn3 shares edges with 1 Cu and 3 Mn, and corners with 5 Cu and 3 Mn (Mn–S–Mn 98 to 107°).", "The MnS in the mixture lies 45 meV per atom below its usual form, which is in space group Fm-3m (COD 9008675).", "Another structure of this formula, one built by analogy with a form of Cu₃V₄S₈, in space group R3m, lies 11 meV per atom above the crystal.", "The magnetic order is undecided, since the lowest states are too close to rank with confidence.", "It has no gap, as the valence and conduction bands overlap, by at least 0.64 eV."]}, "run_times": {"relaxation_and_ground_state": ["The learned potential PET-OMat, first guess at the structure, which DFT may not use (15 atoms): 9 s on 4 vCPUs (AMD EPYC).", "r²SCAN single point, 2 runs (15 atoms, 50 k-points, spin-polarised): 28 to 31 s each on 4 vCPUs (Intel Xeon).", "r²SCAN single point, 20 runs (spin-polarised): from 11 s (15 atoms, 6×6×6 k-mesh, light settings) to 76 s (15 atoms, 336 k-points) on 16 vCPUs, summing to 10 min.", "r²SCAN relaxation, 8 runs (15 atoms, spin-polarised): from 18 s (4×4×4 k-mesh, 5 steps) to 74 s (162 k-points, 9 steps) on 16 vCPUs, summing to 5.9 min.", "r²SCAN single point with band energies, 5 runs (15 atoms, 336 k-points, spin-polarised): from 37 s (bands at 20 k-points) to 98 s (bands at 26 k-points) on 16 vCPUs, summing to 5.9 min.", "Together these used 5.9 vCPU-hours."]}}